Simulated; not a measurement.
{"formula": "Mg2NiRhGe2", "space_group": "Ibam", "property": "relaxed structure and formation energy", "method": {"name": "r²SCAN", "program": "dft", "known_error": "On alloys and other crystals with few anions or none in our tests, it missed measured formation enthalpies by 0.05 eV per atom and volumes by 1.5% on average. Its competing phases and elements may have used any of our builds. Put on one zero, their energies agreed within 0.13 meV per atom in nine of ten, but about one magnetic run in fifty ended in another state."}, "notes": ["A learned potential took the relaxation's first steps, and DFT finished it. No distortion of lower symmetry was looked for, except any that an order of spins or orbitals brings, so the crystal may be unstable against one.", "The hull is built from a list of measured and predicted phases of these elements, in the same method. Most of those were relaxed by a learned potential and then loosely by DFT, which in a few left the potential's cell as it was.", "In our tests the cohesive energies of 22 transition metals missed by 0.4 eV per atom on average, and a compound carries its elements' errors in proportion.", "The states at the Fermi level are averaged over about 0.1 eV.", "Our list of phases has no other structure of this formula, so none was compared."], "structure": {"cell": {"a": 5.564, "b": 12.311, "c": 5.697}, "sites": [["Mg", "8j", 0.2459, 0.341, 0], ["Ni", "4a", 0, 0, 0.25], ["Rh", "4b", 0.5, 0, 0.25], ["Ge", "8j", 0.2371, 0.1171, 0]], "relaxed_in": "r²SCAN", "before_relaxation": {"source": "a calculated one from the Alexandria database", "space_group": "Ibam", "cell": {"a": 5.627, "b": 12.389, "c": 5.762}, "sites": [["Mg", "8j", 0.2451, 0.3409, 0], ["Ni", "4a", 0, 0, 0.25], ["Rh", "4b", 0.5, 0, 0.25], ["Ge", "8j", 0.2362, 0.1178, 0]]}}, "values": {"formation_energy_eV_per_atom": -0.442, "energy_above_hull_meV_per_atom": 42, "cohesive_energy_eV_per_atom": 3.99, "band_gap_eV": 0.0, "states_at_fermi_level_per_eV_per_atom": 0.54, "unenhanced_sommerfeld_coefficient_mJ_per_K2_per_mol_of_atoms": 1.28, "density_g_per_cm3": 6.05, "volume_Å3_per_atom": 16.26, "magnetic_order": "none", "dimensions_of_bonding": 3, "is_polar": false, "nearest_neighbours_Å": {"Ni–Ge": 2.42, "Rh–Ge": 2.5, "Mg–Ge": 2.76}, "neighbours": {"Mg": "5 Ge at 2.76 to 2.90 Å, 2 Rh at 2.78 Å and 2 Ni at 2.80 Å [1 more Ge at 3.40 Å]", "Ni": "4 Ge at 2.42 Å, 2 Rh at 2.78 Å, 4 Mg at 2.80 Å and 2 Ni at 2.85 Å", "Rh": "4 Ge at 2.50 Å, 4 Mg at 2.78 Å, 2 Ni at 2.78 Å and 2 Rh at 2.85 Å", "Ge": "2 Ni at 2.42 Å, 2 Rh at 2.50 Å and 5 Mg at 2.76 to 2.90 Å [1 more Mg at 3.40 Å]"}, "shortest_distances_of_other_pairs_Å": {"Mg–Mg": 3.57, "Ge–Ge": 3.88}, "lowest_mixture_of_other_formulas": [{"formula": "MgNiGe", "space_group": "Pnma", "share_of_atoms": 0.5, "formation_energy_eV_per_atom": -0.363, "structure_is_from": "the Materials Project"}, {"formula": "MgRhGe", "space_group": "Pnma", "share_of_atoms": 0.5, "formation_energy_eV_per_atom": -0.605, "structure_is_from": "Alexandria"}], "energy_above_that_mixture_meV_per_atom": 42}, "notes_on_the_results": {"notes": ["The formation energy is relative to hcp Mg, ferromagnetic fcc Ni, fcc Rh and diamond Ge.", "No lower state came from starting with parallel or opposed spins."]}, "run_times": {"relaxation_and_ground_state": ["The learned potential PET-OMat, first guess at the structure, which DFT may not use (12 atoms): 8 s on 4 vCPUs (AMD EPYC).", "r²SCAN single point, 8 runs (12 atoms): from 15 s (200 k-points, light settings) to 56 s (200 k-points, spin-polarised, light settings) on 4 vCPUs (AMD EPYC), summing to 3.5 min.", "r²SCAN single point, 5 runs: from 9 s (12 atoms, 480 k-points) to 38 s (24 atoms, 128 k-points, spin-polarised, light settings) on 16 vCPUs (AMD EPYC), summing to 2.1 min.", "r²SCAN relaxation, 2 runs (12 atoms): 12 s (200 k-points, 6 steps) and 18 s (480 k-points, 4 steps) on 16 vCPUs (AMD EPYC).", "r²SCAN single point with band energies (12 atoms, 245 k-points, bands at 195 k-points): 18 s on 16 vCPUs (AMD EPYC).", "Together these used 61 vCPU-minutes."]}}